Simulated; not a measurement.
{"formula": "Mo5Ge3", "space_group": "P6_3/mcm", "property": "relaxed structure and ground state", "method": {"name": "BLYP", "program": "dft", "in_general": "The crystal is relaxed with density functional theory in a plane-wave PAW code, using BLYP, a GGA functional, with spin. DFT starts from a learned potential's guess (PET-MAD or PET-OMat) where that lies near the starting structure, and from the starting structure too where the guess goes far. A few collinear magnetic orders are tried wherever a moment survives, and the relaxation keeps the starting symmetry unless such an order lowers it. All this is at 0 K, for perfectly ordered crystals, without zero-point energy, spin–orbit coupling, a Hubbard U or long-range dispersion forces."}, "structure": {"cell": {"a": 7.563, "c": 5.236}, "sites": [["Mo", "4d", "1/3", "2/3", 0], ["Mo", "6g", 0.225, 0, 0.25], ["Ge", "6g", 0.6063, 0, 0.25]], "relaxed_in": "BLYP", "starting_structure": "a calculated one from the Materials Project", "before_relaxation": {"space_group": "P6_3/mcm", "cell": {"a": 7.478, "c": 5.129}, "sites": [["Mo", "4d", "1/3", "2/3", 0], ["Mo", "6g", 0.2328, 0, 0.25], ["Ge", "6g", 0.6074, 0, 0.25]]}}, "values": {"volume_Å3_per_atom": 16.21, "density_g_per_cm3": 8.93, "formation_energy_eV_per_atom": 0.156, "band_gap_eV": 0.0, "magnetic_order": "none"}, "notes_on_the_results": {"notes": ["Relaxed Mo₅Ge₃: space group P6_3/mcm, 16 atoms in the primitive cell, 16.21 Å³ per atom, 8.93 g/cm³", "Neighbours: Mo1 has 8 Mo (2 at 2.62 and 6 at 3.29 Å) and 6 Ge at 2.67 Å. Mo2 has 5 Ge (2 at 2.59, 1 at 2.88 and 2 at 2.91 Å) and 10 Mo (2 at 2.95, 4 at 3.12 and 4 at 3.29 Å). Ge has 9 Mo at 2.59 to 2.91 Å and 2 Ge at 3.07 Å.", "Formation energy: 0.156 eV per atom, from bcc Mo (space group Im-3m) and Ge (space group Fd-3m).", "Magnetism: no moments. No lower state came from starting with parallel or opposed spins.", "Band gap (BLYP): none, so it is a metal. The density of states at the Fermi level, averaged over about 0.1 eV, is 1.09 per eV per atom."]}, "run_times": {"this_calculation": ["The learned potential PET-MAD, first guess at the structure, which DFT may not use (16 atoms): 16 s on 4 vCPUs (Intel Xeon).", "BLYP single point, 15 runs (16 atoms): from 8 s (45 k-points, spin-polarised) to 33 s (175 k-points, spin-polarised, light settings) on 4 vCPUs, summing to 4.2 min.", "BLYP single point, 4 runs (spin-polarised, light settings): from 13 s (16 atoms, 175 k-points) to 24 s (32 atoms, 126 k-points) on 16 vCPUs, summing to 70 s.", "BLYP relaxation (16 atoms, 200 k-points, 6 steps): 18 s on 4 vCPUs (AMD EPYC).", "BLYP single point with band energies (16 atoms, 216 k-points, bands at 104 k-points): 14 s on 16 vCPUs (Intel Xeon).", "Together these used 41 vCPU-minutes."]}}